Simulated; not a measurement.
{"fragment": "N2H4", "formula": "H4N2", "covered_by": "acac*, 3 in the cell, or 1.8 a nm²", "abbreviations": {"acac": "acetylacetonate, C5H7O2"}, "face": "Mo(321)", "about": "Part of a network of reactions for the thermal atomic layer deposition of Mo on itself. The slab was cut from the crystal at rev-vdW-DF2's lattice (a = 3.149 Å), and is 8.2 Å thick, with its lowest 45% of atoms held. It has narrow (110) terraces, between close-packed steps. In rev-vdW-DF2's tests of this slab with Cl, CO and an adatom, a finer k-mesh than the energies' moved an energy of adsorption by up to 0.02 eV (0.9%), a wider cell (where the site was the same) by 0.010 eV (0.5%), and more held layers by 0.007 eV (0.4%), where the percentages are of those energies' mean size.", "method": "Plane-wave PAW DFT in our DFT code. rev-vdW-DF2 made the structures and vibrations, from starts that learned potentials proposed, and r²SCAN+rVV10, optB88-vdW and RPBE are single points on those structures. optB88-vdW is close kin to rev-vdW-DF2, so their agreement shows little. RPBE has no dispersion, so it binds large fragments too weakly, to the slab and to each other. A star marks what is adsorbed. Energies are electronic, with no zero-point energy unless they say so. PET-MAD ran with D3 dispersion. The slab is Mo99, with its lowest 45 atoms held, in a cell of 1.67 nm² by 27.5 Å, with a dipole correction. Its k-mesh is 2×2 shifted for structures and 2×2 shifted for energies, which are extrapolated from a Gaussian smearing of 0.2 eV. Each energy had a search for lower electronic states. rev-vdW-DF2's also tested for a magnet, and the other methods have spin only where it found one. In a bond or a structure the slab's atoms are marked (s) and the layer's (l), and z is from the slab's highest atom under the layer alone. Atoms count as bonded within 1.22 times the sum of their covalent radii plus 0.1 Å, and hollows of different stacking aren't told apart. Wavenumbers are with the slab held still, so by the reduced mass the stretch of a bond to one of its atoms is too low, by up to about half where that atom is much the lighter. The layer is held still too, so the stretch of a heavy atom's bond to one of its light atoms can be several times too low. The layer's copies are spectators, and whatever the equation names is added to them. Every structure has that same count, which stay whole on the slab but are arranged anew, and its energy is taken against the layer alone, as its own search arranged it, which needn't be the lowest way. What is added can squeeze the spectators into the rest of a small cell, which can cost more than on a wide face at this coverage. Only a metal atom that is added, bare or in a complex, may bond to spectators, and not if one of its ligands is their like. Any other bond to one counts as another species, and so as another step. Whether such a layer would form, or last at a process's temperature, isn't tested here.", "the_layer_alone_in_rev-vdW-DF2": {"copies_by_their_bonds": {"C to 1 Mo; C to 2 Mo (×2); O to 2 Mo (×2)": 2, "O to 2 Mo (×2)": 1}}, "known_errors": ["Against 9 binding energies of H, O and small molecules on Ru, Rh and Ir, derived from measurements, the mean absolute error was 0.33 eV (29% of the mean size) in rev-vdW-DF2, 0.49 (43%) in r²SCAN+rVV10, 0.33 (29%) in optB88-vdW and 0.29 (25%) in RPBE. In rev-vdW-DF2, all of them were too strong. RPBE's error is mostly that of NH₃ and two alkanes, which it binds too weakly or not at all. In rev-vdW-DF2, 7 differences between them of over 0.2 eV (0.61 on average) were 25% off, and 100% had the right sign. So rev-vdW-DF2 missed our pass mark (0.2 eV and 25%, with differences under 50% off and 85% right in sign). Trends between faces are barely tested. No measured case had a halogen, a precursor or a large ligand, or was on Mo or a compound.", "That check is of clean faces. Among spectators only two values were checked, water's binding among O on Ru and CO's barrier to burning among O on Rh (with 0.44 of a layer, against the measured 0.5), and the mean absolute error was 0.18 eV (20% of the mean size) in rev-vdW-DF2, 0.33 (37%) in r²SCAN+rVV10, 0.18 (21%) in optB88-vdW and 0.27 (30%) in RPBE. These are too few for a pass.", "A lower arrangement may exist. A fragment that is no step's reactant has seldom had such a start.", "Of 161 random states and tops on covered faces, a search twice as long from another seed found one lower by over 0.1 eV for 29 (18%), by 1.12 eV at most, and only a higher one for 25. It found one for 1 of the 2 that had none.", "In 14 random cases with no spin in the narrower cells, VASP's r²SCAN+rVV10 gave the saddles' heights over their two ends within 0.008 eV of this program's on average (1.0% of their mean size), and 0.04 eV at worst."], "search": "The learned potential PET-MAD relaxed 65 starts, and then 32 changes to the lowest. Another learned potential relaxed the lowest again. DFT relaxed 4 of the proposed structures.", "reaction": "N2H4(g) → N2H4*", "its_energy_eV": {"covered": {"rev-vdW-DF2": -1.76, "r²SCAN+rVV10": -1.91, "optB88-vdW": -1.75, "RPBE": -0.87, "range": "1.04 eV, 66% of their mean size (0.16 eV without RPBE)", "signs": "agree"}, "clean": {"rev-vdW-DF2": -1.87, "r²SCAN+rVV10": -2.05, "optB88-vdW": -1.85, "RPBE": -1.14}}, "rise_from_the_clean_face_eV": {"rev-vdW-DF2": 0.12, "r²SCAN+rVV10": 0.14, "optB88-vdW": 0.1, "RPBE": 0.26, "range": "0.16 eV, 103% of their mean size (0.04 eV without RPBE)", "signs": "agree"}, "in_rev-vdW-DF2": {"bonded": "N to 1 Mo (×2)", "bonded_on_the_clean_face": "N to 1 Mo (×2)", "bonds_to_the_slab_Å": {"N1–Mo(s)": [2.3], "N4–Mo(s)": [2.29]}, "own_bonds_Å": {"N1–H2": 1.03, "N1–H3": 1.03, "N1–N4": 1.45, "N4–H5": 1.03, "N4–H6": 1.05}, "bader_charge_e": 0.04, "bader_charges_e": {"N1": -0.72, "H2": 0.39, "H3": 0.39, "N4": -0.76, "H5": 0.36, "H6": 0.38}, "work_function_eV": {"the_layer_alone": 3.55, "with_it": 3.14}, "wavenumbers_cm-1": "86 132 180 294 346 474 507 930 1035 1072 1162 1328 1522 1548 3016 3267 3313 3378", "to_the_nearest_spectators_Å": ["H3–H(l) 2.34", "N1–O(l) 2.75", "H6–O(l) 5.01"], "structure_Å": "N1 0.00 0.00 1.81; H2 0.17 -0.65 2.59; H3 -0.88 0.51 1.98; N4 1.12 0.91 1.68; H5 1.47 1.22 2.60; H6 0.77 1.75 1.16; Mo(s) -0.09 -1.34 -0.05; Mo(s) 2.36 0.20 -0.10; H(l) -3.20 0.27 2.15; O(l) -1.02 -2.53 1.49; O(l) -0.76 6.51 1.52"}, "notes": ["Some of the clean face's values are from a cell of another width."], "run_times": ["a search for a fragment's layers with the learned potential PET-MAD (225 atoms): 10,186 s on 16 vCPUs (AMD EPYC).", "anneals by molecular dynamics, and relaxations with a learned potential, and not DFT (141 atoms): 88 s on one shared H100.", "relaxations with a learned potential, and not DFT, 2 runs (141 to 147 atoms): 2 to 3 s each on one shared H100.", "rev-vdW-DF2 relaxation of a slab in our DFT code, 8 runs (141 to 147 atoms): 270 to 984 s each on 16 vCPUs (AMD EPYC, Intel Xeon).", "rev-vdW-DF2 single point on a slab in our DFT code, with a search for lower electronic states, 4 runs (141 to 147 atoms): 96 to 1,052 s each on 16 vCPUs (AMD EPYC, Intel Xeon).", "a search for a fragment's poses with the learned potential PET-MAD (105 atoms): 317 s on 16 vCPUs (Intel Xeon).", "a search for a fragment's poses among spectators with the learned potential PET-MAD (147 atoms): 979 s on 16 vCPUs (AMD EPYC).", "r²SCAN+rVV10 single point on a slab in our DFT code, with a search for lower electronic states, 2 runs (141 to 147 atoms): 347 to 1,037 s each on 16 vCPUs (AMD EPYC, Intel Xeon).", "optB88-vdW single point on a slab in our DFT code, with a search for lower electronic states, 2 runs (141 to 147 atoms): 114 to 267 s each on 16 vCPUs (AMD EPYC, Intel Xeon).", "RPBE single point on a slab in our DFT code, with a search for lower electronic states, 2 runs (141 to 147 atoms): 74 to 129 s each on 16 vCPUs (AMD EPYC, Intel Xeon).", "rev-vdW-DF2 force constants of an adsorbate by finite differences in our DFT code (147 atoms): 1,862 s on 16 vCPUs (AMD EPYC)."]}